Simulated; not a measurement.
{"formula": "BaSr7Mn2Ti6O24", "space_group": "Amm2", "property": "Bader charges", "method": {"name": "r²SCAN+U (U = 1.7 eV on Mn and 1.4 eV on Ti), with Bader's analysis of the density", "program": "our DFT code", "known_error": "In our tests on over 100 crystals, our DFT code's and VASP's mean charges of an element differed by 0.01 e in the median, and by about 0.3 e at most, in perchlorates, where our DFT code's match a calculation with all the electrons."}, "notes": ["Sites are numbered by element in the order of the structure's list, and are given only where an element's atoms differ by 0.05 e or more.", "A Bader charge is not an oxidation state: in a salt it's usually smaller, and in an alloy it also counts how the atoms share the space.", "Our own script averages the atoms' charges, and gives any maximum of the density on a bond between two like atoms of a non-metal or metalloid to those atoms.", "The remaining notes are on the crystal's structure and ground state.", "In our tests on oxides, the gap in r²SCAN with a U missed measured ones by 0.5 eV on average, and was about as often too wide as too narrow.", "r²SCAN+U can choose the wrong magnetic order, or give one to a crystal that really has none."], "structure": {"cell": {"a": 7.797, "b": 11.012, "c": 11.011}, "sites": [["Ba", "2a", 0, 0, 0.0005], ["Sr", "2a", 0, 0, 0.495], ["Sr", "2b", 0.5, 0, 0.0014], ["Sr", "2b", 0.5, 0, 0.4947], ["Sr", "4d", 0, 0.2466, 0.2474], ["Sr", "4e", 0.5, 0.2469, 0.2473], ["Mn", "4c", 0.2516, 0, 0.2486], ["Ti", "4c", 0.2512, 0, 0.7465], ["Ti", "8f", 0.2512, 0.2482, 0.4969], ["O", "2a", 0, 0, 0.2535], ["O", "2a", 0, 0, 0.7459], ["O", "2b", 0.5, 0, 0.2486], ["O", "2b", 0.5, 0, 0.7459], ["O", "4d", 0, 0.2468, 0.4973], ["O", "4e", 0.5, 0.2486, 0.4991], ["O", "8f", 0.252, 0.1222, 0.3715], ["O", "8f", 0.2502, 0.1249, 0.6221], ["O", "8f", 0.2529, 0.1242, 0.1275], ["O", "8f", 0.254, 0.1271, 0.8722]], "relaxed_in": "r²SCAN+U (U = 1.7 eV on Mn and 1.4 eV on Ti)", "starting_structure": "a calculated one from the Materials Project"}, "values": {"mean_charges_e": {"Ba": 1.56, "Sr": 1.63, "Mn": 2.02, "Ti": 2.37, "O": -1.3}, "charges_of_unlike_sites_e": {"O1": -1.24, "O2": -1.33, "O3": -1.23, "O4": -1.32, "O5": -1.33, "O6": -1.32, "O7": -1.27, "O8": -1.32, "O9": -1.28, "O10": -1.33}, "mean_basin_volumes_Å3": {"Ba": 19.6, "Sr": 15.3, "Mn": 6.7, "Ti": 6.6, "O": 12.2}}, "ground_state": {"method": "r²SCAN+U", "program": "our DFT code", "energy_above_hull_meV_per_atom": 15, "magnetic_order": "antiferromagnetic"}, "run_times": {"this_property": ["Our DFT code, r²SCAN+U single point with Bader charges (80 atoms, 54 k-points, spin-polarised): 7.9 min on 16 vCPUs (AMD EPYC)."]}}